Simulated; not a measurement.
{"formula": "Mn3O4", "space_group": "I4_1/a", "property": "dielectric response", "method": {"name": "r²SCAN+U (U = 1.7 eV on Mn) finite displacements for the vibrations and the Born charges, by forces and Berry phases, and HSE06 perturbation theory for the electronic permittivity, at 0 K, in its magnetic order and averaged over that order's domains", "program": "dft", "known_error": "In our tests of this method on magnetic insulators in which HSE06 gave a value, most of them with a U, the electronic permittivity was typically 5% from the measured one (12 crystals, whose mean errors reached 10%), and the static one typically 7% (15, many measured at room temperature, whose mean errors reached 21%)."}, "notes": ["Perturbation theory here doesn't take r²SCAN with spin, so the electronic permittivity is HSE06's, on the same structure.", "The indices and the reflectance, at normal incidence, hold well below the gap and above the vibrations, and the polarisability is by Clausius and Mossotti's relation. A single permittivity is a mean over directions, and the single index and the reflectance follow from the mean electronic permittivity. The principal indices are listed lowest first, and the birefringence is their spread.", "Tensors have x along a and y in the plane of a and b, and a Born tensor is that of the atom at its site's listed position, with a row for each direction of the field. An element's sites are numbered in the structure's order.", "The listed frequencies are harmonic, at Γ and transverse, with each degenerate set given once. Stability away from Γ wasn't calculated.", "The remaining notes are on the crystal's structure and ground state.", "In our tests on oxides, the gap in r²SCAN with a U missed measured ones by 0.5 eV on average, and was about as often too wide as too narrow.", "r²SCAN+U can choose the wrong magnetic order, or give one to a crystal that really has none."], "caution": "The crystal's structure or ground state is in some doubt; see the notes after the results.", "structure": {"origin_choice": 2, "cell": {"a": 6.148, "c": 8.298}, "sites": [["Mn", "4a", 0, 0.25, 0.125], ["Mn", "8d", 0, 0, 0.5], ["O", "16f", 0.0338, 0.0192, 0.7317]], "relaxed_in": "r²SCAN+U (U = 1.7 eV on Mn)", "starting_structure": "a guess, made by putting other elements into another crystal's structure, and relaxing or resizing it with learned potentials"}, "values": {"static_permittivity": 11.3, "electronic_permittivity": 4.89, "ionic_permittivity": 6.42, "refractive_index": 2.21, "principal_refractive_indices": [2.163, 2.163, 2.302], "birefringence": 0.139, "reflectance_below_the_gap": 0.142, "electronic_polarisability_Å3_per_formula_unit": 10.6, "static_permittivity_tensor": [[11.5, 0, 0], [0, 11.5, 0], [0, 0, 11.0]], "electronic_permittivity_tensor": [[4.68, 0, 0], [0, 4.68, 0], [0, 0, 5.3]], "born_charges_e": [{"site": "Mn1", "mean": 2.38, "tensor": [[2.34, 0.11, 0], [-0.11, 2.34, 0], [0, 0, 2.45]]}, {"site": "Mn2", "mean": 3.04, "tensor": [[2.63, -0.51, 0.39], [-0.36, 3.21, 0.98], [-0.11, 1.14, 3.29]]}, {"site": "O", "mean": -2.11, "tensor": [[-1.93, -0.39, -0.22], [-0.41, -2.16, -0.11], [-0.18, -0.11, -2.25]]}], "infrared_active_frequencies_cm-1": [160, 163, 191, 218, 283, 320, 367, 392, 476, 505, 569, 570], "permittivity_that_each_adds": [0.19, 0.09, 0.5, 0.06, 1.78, 0.33, 0.32, 0.11, 1.63, 0.91, 0.21, 0.29], "other_optical_frequencies_cm-1": [149, 177, 189, 231, 269, 301, 312, 339, 370, 438, 439, 467, 523, 560, 569, 610, 615], "highest_polar_longitudinal_frequency_cm-1": 695}, "measured": ["Measured on Mn3O4 (tetragonal spinel, I41/amd): highest zone-centre phonon 660 cm⁻¹ (single crystal, 300 K, Raman scattering).", "Measured on Mn3O4 (tetragonal, I41/amd): refractive index 2.46 (293 K).", "Measured on Mn3O4 (I41/amd): refractive index 2.46.", "Measured on Mn3O4 (hausmannite, I41/amd): size of the birefringence 0.31 (at 589 nm)."], "ground_state": {"method": "r²SCAN+U", "program": "dft", "energy_above_hull_meV_per_atom": 13, "magnetic_order": "antiferromagnetic"}, "notes_on_the_results": {"notes": ["Of the 6.42 that the ions add to the mean permittivity, 1.78 comes from the vibration at 283 cm⁻¹ (kinetic energy 59% O and 41% Mn), 1.63 from that at 476 cm⁻¹ (75% O and 25% Mn) and 0.91 from that at 505 cm⁻¹ (76% O and 24% Mn). The lowest vibration that adds 0.1 or more is at 160 cm⁻¹ (81% Mn and 19% O), and adds 0.19. The polar vibrations' mean frequency, weighted by what each adds and taken over inverse squares, is 310 cm⁻¹.", "The lowest optical vibration's kinetic energy is 86% Mn and 14% O, and the highest one's 100% O.", "The structure's symmetry forbids piezoelectricity.", "For comparison, the crystal was relaxed again and calculated wholly in PBEsol, with a U of 3.9 eV on Mn. Its volume there is 0.3% larger. Its gap on the k-mesh is then 1.43 eV. That gives a mean electronic permittivity of 6.01 and a static one of 12.2, with the lowest vibration at 145 cm⁻¹. That relaxation, and any run in PBEsol with phonons or Berry phases, count in this record's times, but not in its values.", "The remaining notes are on the crystal's structure and ground state.", "The crystal lies 13 meV per atom above another structure of this formula, a measured one (COD 9001963) in space group I4_1/amd.", "In its magnetic order, a distortion shifts atoms by up to 0.01 Å, which is averaged out in the structure that is given."]}, "run_times": {"this_property": ["r²SCAN+U finite-difference Γ-point phonons with their ground state (28 atoms, 60 k-points, spin-polarised): 36 min on 16 vCPUs (Intel Xeon).", "r²SCAN+U single point with Berry-phase polarisation, 85 runs (28 atoms, 75 k-points, spin-polarised): 17 s to 1.9 min each on 16 vCPUs, summing to 55 min.", "HSE06 single point (28 atoms, 18 k-points, spin-polarised): 5.5 min on 16 vCPUs (AMD EPYC).", "HSE06 DFPT permittivity and Born charges with their ground state (28 atoms, 18 k-points, further k-points of its own for the field's response, spin-polarised): 17 min on 32 vCPUs (Intel Xeon).", "PBEsol+U single point, 3 runs (28 atoms, spin-polarised): from 8 s (32 k-points) to 59 s (108 k-points) on 16 vCPUs, summing to 82 s.", "PBEsol+U search for the lowest filling of the orbitals (28 atoms, 12 k-points, spin-polarised, light settings): 19 s on 4 vCPUs (AMD EPYC).", "PBEsol+U relaxation (28 atoms, 32 k-points, spin-polarised, 4 steps): 20 s on 16 vCPUs (Intel Xeon).", "PBEsol+U single point with band energies, 3 runs (28 atoms, 108 k-points, spin-polarised): from 35 s (bands at 52 k-points) to 84 s (bands at 145 k-points) on 16 vCPUs, summing to 3.1 min.", "PBEsol+U DFPT Γ-point phonons, permittivity and Born charges with their ground state (28 atoms, 60 k-points, further k-points of its own for the field's response, spin-polarised): 18 min on 16 vCPUs (Intel Xeon).", "Together these used 41 vCPU-hours."]}}